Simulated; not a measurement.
{"formula": "GdYO2Te", "space_group": "I4mm", "property": "orbital make-up of the electronic states", "method": {"name": "r²SCAN, with Löwdin's projections of the states", "program": "our DFT code", "known_error": "In our tests on 61 crystals, our DFT code and VASP agreed within 0.05 eV on a centre and 1 point on a share nine times in ten, but another choice of orbitals often changes a share by 10 to 60% of itself, and typically moves a centre by 0.1 eV, or by 0.3 for an early metal's d and 0.7 for a metal's p."}, "notes": ["Our DFT code projects the states on free atoms' orbitals, made orthogonal by Löwdin's method, and our own script averages over energy, so counts and shares are approximate.", "A shell's centre is the mean energy of the middle 80% of its filled states, over all its element's atoms, and its marks are the means around their 10% and 90% points. Its count includes its share of the bonds, so a formally empty shell has one too.", "What a shell has below the lowest energy that is counted, as in the 2s bands of N, O and F, is left out, so its count can be short.", "r²SCAN puts Gd's filled 4f states about 3 eV too high, and its empty ones too low.", "Energies are from the valence-band top, and states are counted down to −12 eV, or −17 for Te 5s. A shell may have gaps between its marks, so its centre is a mean and needn't be a level. Weight in a distant band can pull a mark far out, and the centre too.", "The shares of the highest filled and the lowest empty state are means over any states that are degenerate with them. Those within 0.3 eV can differ, since a flatter band nearby can outweigh that state.", "The rest of the states lies in shells that aren't named, such as most elements' outer s, or in no orbital, as between the atoms. Most metals' empty p shells aren't projected on, so their neighbours' counts and shares take in part of that weight.", "The d shells of Gd and Y are wide enough to take in part of the neighbours' states, so their weight in the filled states can be too high.", "These states are calculated without spin–orbit coupling, which would split Gd 4f and Te 5p.", "The remaining notes are on the crystal's structure and ground state.", "The gap in r²SCAN is typically 20 to 30% too narrow, by our tests.", "r²SCAN can choose the wrong magnetic order, or give one to a crystal that really has none."], "structure": {"cell": {"a": 3.943, "c": 12.542}, "sites": [["Gd", "2a", 0, 0, 0], ["Y", "2a", 0, 0, 0.3245], ["O", "4b", 0, 0.5, 0.4096], ["Te", "2a", 0, 0, 0.6618]], "relaxed_in": "r²SCAN", "starting_structure": "a calculated one from the Open Quantum Materials Database"}, "values": {"filled_shells": {"Gd 5d": {"electrons_per_atom": 1.4, "centre_eV": -3.99, "lower_mark_eV": -6.8, "upper_mark_eV": -1.6}, "Gd 4f": {"electrons_per_atom": 7.1, "centre_eV": -4.52, "lower_mark_eV": -4.9, "upper_mark_eV": -3.9}, "Y 4d": {"electrons_per_atom": 1.4, "centre_eV": -4.01, "lower_mark_eV": -6.6, "upper_mark_eV": -1.6}, "O 2p": {"electrons_per_atom": 4.9, "centre_eV": -4.02, "lower_mark_eV": -5.1, "upper_mark_eV": -2.6}, "Te 5s": {"electrons_per_atom": 1.7, "centre_eV": -10.49, "lower_mark_eV": -10.9, "upper_mark_eV": -9.2}, "Te 5p": {"electrons_per_atom": 4.7, "centre_eV": -1.94, "lower_mark_eV": -3.8, "upper_mark_eV": -0.6}}, "shares_within_0.3_eV_of_the_valence_band_top_percent": {"Te 5p": 82, "Gd 5d": 6, "Y 4d": 5, "O 2p": 4, "Gd 4f": 1, "the rest": 1}, "shares_within_0.3_eV_of_the_conduction_band_bottom_percent": {"Y 4d": 32, "Gd 5d": 31, "O 2p": 3, "Gd 4f": 1, "Te 5p": 1, "the rest": 31}, "shares_of_the_highest_filled_state_percent": {"Te 5p": 83, "Gd 5d": 5, "O 2p": 5, "Y 4d": 4, "Gd 4f": 1, "the rest": 1}, "shares_of_the_lowest_empty_state_percent": {"Y 4d": 30, "Gd 5d": 29, "O 2p": 5, "the rest": 36}}, "ground_state": {"method": "r²SCAN", "program": "our DFT code", "energy_above_hull_meV_per_atom": 1, "magnetic_order": "antiferromagnetic"}, "run_times": {"this_property": ["Our DFT code, r²SCAN single point with density of states (10 atoms, 5×5×5 k-mesh, 1,210-point k-mesh for the density of states, spin-polarised): 42 s on 16 vCPUs (AMD EPYC)."]}}